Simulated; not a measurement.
{"formula": "Ag2SeCl", "space_group": "P2_1/c", "property": "effective masses", "method": {"name": "r²SCAN without spin–orbit coupling or phonons, as the bare bands' conductivity masses, averaged over each edge's carriers at 300 K", "program": "The DFT code and BoltzTraP2 26.3.1"}, "notes": ["A carrier's mass is the harmonic mean over directions.", "The distance to the next band is the least at one k-point, among the states within 0.1 eV of the edge.", "Coordinates of k are in the reciprocal axes of the conventional cell.", "The remaining notes are on the crystal's structure and ground state.", "r²SCAN puts Cu's and Ag's filled d levels too high, so such a compound's gap is typically 0.6 to 1.1 eV too narrow, and can close."], "caution": "Some of these results are doubtful; see the notes after them.", "structure": {"cell": {"a": 7.358, "b": 6.768, "c": 7.243, "beta": 97.22}, "sites": [["Ag", "4e", 0.1405, 0.2014, 0.0702], ["Ag", "4e", 0.3467, 0.5851, 0.0985], ["Se", "4e", 0.4139, 0.1219, 0.9013], ["Cl", "4e", 0.1191, 0.6339, 0.7977]], "relaxed_in": "r²SCAN", "starting_structure": "a calculated one from the Alexandria database"}, "values": {"electron_mass_mₑ": 0.88, "electron_masses_by_direction_mₑ": {"at 5° from [10−1]": 0.51, "along b": 0.88, "at 4° from [101]": 3.3}, "electron_density_of_states_mass_mₑ": 2.1, "effective_density_of_conduction_states_at_300_K_per_cm3": 7.9e+19, "conduction_bottom_at": "near k = (0, 0.28, 0)", "distance_to_the_next_conduction_band_eV": 0.21, "hole_mass_mₑ": 1.0, "hole_masses_by_direction_mₑ": {"along c": 0.54, "along b": 0.89, "normal to the bc plane": 44}, "hole_density_of_states_mass_mₑ": 2.0, "effective_density_of_valence_states_at_300_K_per_cm3": 7.3e+19, "valence_top_at": "Γ", "distance_to_the_next_valence_band_eV": 0.64}, "ground_state": {"method": "r²SCAN", "program": "dft", "energy_above_hull_meV_per_atom": 14, "magnetic_order": "none"}, "notes_on_the_results": {"notes": ["The gap of these bands, 0.79 eV, is well under HSE06's with spin–orbit coupling, 1.38, so their edges may be other states than the real ones, or have other shapes."], "on_the_method": {"known_error": "These bands' gap is far from HSE06's, which our tests don't cover, and a light band's mass can then be off by a factor of two or more."}}, "run_times": {"this_property": ["r²SCAN single point with band energies, 6 runs (16 atoms, 72 k-points): from 22 s (bands at 48 k-points) to 44 s (bands at 283 k-points) on 16 vCPUs (Intel Xeon), summing to 3.0 min.", "r²SCAN single point with band energies (16 atoms, 72 k-points, bands at 2 k-points): 27 s on 4 vCPUs (Intel Xeon).", "BoltzTraP2, band interpolation and Boltzmann transport (16 atoms, 4 bands, 632 irreducible k-points): 17 s on 4 vCPUs (Intel Xeon).", "Together these used 52 vCPU-minutes."]}}